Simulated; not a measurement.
{"formula": "YSnF7", "space_group": "P2_1", "property": "infrared spectrum", "method": {"name": "r²SCAN, from the harmonic vibrations at Γ and the Born charges", "program": "dft", "known_error": "In our tests of r²SCAN on 200 measured infrared and Raman lines of 41 crystals, half of the frequencies were within 1.6% and nine in ten within 7%, soft ones worst, but no intensity was compared with a measurement."}, "notes": ["By symmetry, the optical modes are 26A + 25B, seen in both Raman and infrared spectra.", "Only a few kinds of bond are examined in naming a mode's motion, so it may also stretch others.", "The lines are at their harmonic, transverse frequencies. Stability away from Γ wasn't calculated. Intensities are areas, averaged over directions and for a mole of the formula as it's written. A relative one has the largest as 100. Brackets give the direction of the field that is absorbed. Only the main shares of the kinetic energy are given.", "The values leave out spin–orbit coupling.", "The remaining notes are on the crystal's structure and ground state.", "A real form can lie above another if it is made at high pressure or temperature. DFT can also misrank two forms, as r²SCAN puts rutile above anatase, and hcp Co above bcc.", "The gap of a halide in r²SCAN is typically 25 to 35% too narrow, by our tests."], "caution": "Some of these results are doubtful; see the notes after them.", "structure": {"cell": {"a": 5.962, "b": 5.681, "c": 8.134, "beta": 102.74}, "sites": [["Y", "2a", 0.1563, 0, 0.1884], ["Sn", "2a", 0.3123, -0.0084, 0.7258], ["F", "2a", 0.0553, 0.2149, 0.706], ["F", "2a", 0.0384, 0.2972, 0.0192], ["F", "2a", 0.1074, 0.7143, 0.708], ["F", "2a", 0.2666, 0.9982, 0.4797], ["F", "2a", 0.3691, 0.991, 0.973], ["F", "2a", 0.4546, 0.7439, 0.2591], ["F", "2a", 0.4339, 0.2673, 0.2674]], "relaxed_in": "r²SCAN", "starting_structure": "a measured one from the Crystallography Open Database"}, "values": {"infrared_active_lines": 51, "strongest_line_cm-1": 563, "its_intensity_km_per_mol": 374, "total_intensity_km_per_mol": 2582, "highest_polar_longitudinal_frequency_cm-1": 646, "lines": [{"frequency_cm-1": 35, "symmetry": "A (∥ b)", "relative_intensity": 0, "raman_active": true, "kinetic_energy": "F 98%"}, {"frequency_cm-1": 38, "symmetry": "B (⊥ b)", "relative_intensity": 0, "raman_active": true, "kinetic_energy": "F 97%"}, {"frequency_cm-1": 58, "symmetry": "A (∥ b)", "relative_intensity": 0, "raman_active": true, "kinetic_energy": "F 88%"}, {"frequency_cm-1": 69, "symmetry": "A (∥ b)", "relative_intensity": 0, "raman_active": true, "kinetic_energy": "F 44%, Sn 37%, Y 19%"}, {"frequency_cm-1": 79, "symmetry": "B (⊥ b)", "relative_intensity": 0, "raman_active": true, "kinetic_energy": "F 68%, Sn 28%"}, {"frequency_cm-1": 91, "symmetry": "B (⊥ b)", "relative_intensity": 0, "raman_active": true, "kinetic_energy": "F 84%"}, {"frequency_cm-1": 122, "symmetry": "A (∥ b)", "relative_intensity": 0, "raman_active": true, "kinetic_energy": "F 56%, Sn 35%"}, {"frequency_cm-1": 130, "symmetry": "A (∥ b)", "relative_intensity": 0, "raman_active": true, "kinetic_energy": "F 81%"}, {"frequency_cm-1": 137, "symmetry": "B (⊥ b)", "relative_intensity": 2, "raman_active": true, "kinetic_energy": "F 88%"}, {"frequency_cm-1": 142, "symmetry": "A (∥ b)", "relative_intensity": 3, "raman_active": true, "kinetic_energy": "F 74%, Sn 22%"}, {"frequency_cm-1": 157, "symmetry": "A (∥ b)", "relative_intensity": 3, "raman_active": true, "kinetic_energy": "F 95%"}, {"frequency_cm-1": 160, "symmetry": "B (⊥ b)", "relative_intensity": 3, "raman_active": true, "kinetic_energy": "F 74%, Y 16%"}, {"frequency_cm-1": 163, "symmetry": "B (⊥ b)", "relative_intensity": 6, "raman_active": true, "kinetic_energy": "F 79%"}, {"frequency_cm-1": 165, "symmetry": "A (∥ b)", "relative_intensity": 4, "raman_active": true, "kinetic_energy": "F 79%, Y 17%"}, {"frequency_cm-1": 175, "symmetry": "B (⊥ b)", "relative_intensity": 12, "raman_active": true, "kinetic_energy": "F 91%"}, {"frequency_cm-1": 175, "symmetry": "A (∥ b)", "relative_intensity": 0, "raman_active": true, "kinetic_energy": "F 85%"}, {"frequency_cm-1": 178, "symmetry": "B (⊥ b)", "relative_intensity": 15, "raman_active": true, "kinetic_energy": "F 88%"}, {"frequency_cm-1": 180, "symmetry": "A (∥ b)", "relative_intensity": 33, "raman_active": true, "kinetic_energy": "F 49%, Y 46%"}, {"frequency_cm-1": 187, "symmetry": "B (⊥ b)", "relative_intensity": 16, "raman_active": true, "kinetic_energy": "Y 50%, F 40%"}, {"frequency_cm-1": 194, "symmetry": "A (∥ b)", "relative_intensity": 16, "raman_active": true, "kinetic_energy": "F 74%, Y 17%"}, {"frequency_cm-1": 195, "symmetry": "B (⊥ b)", "relative_intensity": 63, "raman_active": true, "kinetic_energy": "F 65%, Y 30%"}, {"frequency_cm-1": 197, "symmetry": "A (∥ b)", "relative_intensity": 2, "raman_active": true, "kinetic_energy": "F 89%"}, {"frequency_cm-1": 212, "symmetry": "A (∥ b)", "relative_intensity": 10, "raman_active": true, "kinetic_energy": "F 67%, Y 31%"}, {"frequency_cm-1": 216, "symmetry": "B (⊥ b)", "relative_intensity": 26, "raman_active": true, "kinetic_energy": "F 70%, Y 29%"}, {"frequency_cm-1": 227, "symmetry": "B (⊥ b)", "relative_intensity": 8, "raman_active": true, "kinetic_energy": "F 93%"}, {"frequency_cm-1": 237, "symmetry": "A (∥ b)", "relative_intensity": 1, "raman_active": true, "kinetic_energy": "F 93%"}, {"frequency_cm-1": 242, "symmetry": "B (⊥ b)", "relative_intensity": 15, "raman_active": true, "kinetic_energy": "F 82%, Sn 17%"}, {"frequency_cm-1": 252, "symmetry": "A (∥ b)", "relative_intensity": 4, "raman_active": true, "kinetic_energy": "F 50%, Sn 36%"}, {"frequency_cm-1": 260, "symmetry": "B (⊥ b)", "relative_intensity": 6, "raman_active": true, "kinetic_energy": "F 64%, Sn 20%, Y 15%"}, {"frequency_cm-1": 268, "symmetry": "B (⊥ b)", "relative_intensity": 3, "raman_active": true, "kinetic_energy": "F 80%"}, {"frequency_cm-1": 274, "symmetry": "B (⊥ b)", "relative_intensity": 4, "raman_active": true, "kinetic_energy": "F 61%, Sn 20%, Y 19%"}, {"frequency_cm-1": 276, "symmetry": "A (∥ b)", "relative_intensity": 0, "raman_active": true, "kinetic_energy": "F 90%"}, {"frequency_cm-1": 293, "symmetry": "A (∥ b)", "relative_intensity": 0, "raman_active": true, "kinetic_energy": "F 79%"}, {"frequency_cm-1": 297, "symmetry": "B (⊥ b)", "relative_intensity": 0, "raman_active": true, "kinetic_energy": "F 55%, Y 29%, Sn 16%"}, {"frequency_cm-1": 297, "symmetry": "A (∥ b)", "relative_intensity": 0, "raman_active": true, "kinetic_energy": "F 74%"}, {"frequency_cm-1": 323, "symmetry": "B (⊥ b)", "relative_intensity": 2, "raman_active": true, "kinetic_energy": "F 98%"}, {"frequency_cm-1": 326, "symmetry": "A (∥ b)", "relative_intensity": 2, "raman_active": true, "kinetic_energy": "F 57%, Y 32%"}, {"frequency_cm-1": 426, "symmetry": "A (∥ b)", "relative_intensity": 31, "raman_active": true, "kinetic_energy": "F 93%"}, {"frequency_cm-1": 456, "symmetry": "B (⊥ b)", "relative_intensity": 35, "raman_active": true, "kinetic_energy": "F 94%"}, {"frequency_cm-1": 461, "symmetry": "A (∥ b)", "relative_intensity": 0, "raman_active": true, "kinetic_energy": "F 99%", "motion": "stretches Sn–F"}, {"frequency_cm-1": 475, "symmetry": "B (⊥ b)", "relative_intensity": 1, "raman_active": true, "kinetic_energy": "F 99%", "motion": "stretches Sn–F"}, {"frequency_cm-1": 478, "symmetry": "A (∥ b)", "relative_intensity": 0, "raman_active": true, "kinetic_energy": "F 99%", "motion": "stretches Sn–F"}, {"frequency_cm-1": 542, "symmetry": "A (∥ b)", "relative_intensity": 70, "raman_active": true, "kinetic_energy": "F 85%, Sn 15%", "motion": "stretches Sn–F"}, {"frequency_cm-1": 542, "symmetry": "B (⊥ b)", "relative_intensity": 40, "raman_active": true, "kinetic_energy": "F 85%, Sn 15%", "motion": "stretches Sn–F"}, {"frequency_cm-1": 557, "symmetry": "B (⊥ b)", "relative_intensity": 84, "raman_active": true, "kinetic_energy": "F 86%", "motion": "stretches Sn–F"}, {"frequency_cm-1": 559, "symmetry": "A (∥ b)", "relative_intensity": 49, "raman_active": true, "kinetic_energy": "F 84%, Sn 16%", "motion": "stretches Sn–F"}, {"frequency_cm-1": 563, "symmetry": "B (⊥ b)", "relative_intensity": 100, "raman_active": true, "kinetic_energy": "F 85%, Sn 15%", "motion": "stretches Sn–F"}, {"frequency_cm-1": 570, "symmetry": "A (∥ b)", "relative_intensity": 4, "raman_active": true, "kinetic_energy": "F 81%, Sn 19%", "motion": "stretches Sn–F"}, {"frequency_cm-1": 590, "symmetry": "B (⊥ b)", "relative_intensity": 10, "raman_active": true, "kinetic_energy": "F 96%", "motion": "stretches Sn–F"}, {"frequency_cm-1": 619, "symmetry": "B (⊥ b)", "relative_intensity": 4, "raman_active": true, "kinetic_energy": "F 99%", "motion": "stretches Sn–F"}, {"frequency_cm-1": 637, "symmetry": "A (∥ b)", "relative_intensity": 0, "raman_active": true, "kinetic_energy": "F 99%", "motion": "stretches Sn–F"}]}, "ground_state": {"method": "r²SCAN", "program": "dft", "energy_above_hull_meV_per_atom": 8, "magnetic_order": "none"}, "notes_on_the_results": {"notes": ["The second strongest line, at 557 cm⁻¹, is 84% as strong as the strongest, so a small error could make them change places.", "The Born charges, as means over directions and each element's atoms, are 3.88 for Y, 3.89 for Sn and −1.11 for F. A line's dipole needn't follow from the mean Born charges, since their principal values run from −2.15 to −0.65 for F.", "The remaining notes are on the crystal's structure and ground state.", "The crystal lies 8 meV per atom above another structure of this formula, one from the Materials Project in space group P2_1/c."]}, "run_times": {"this_property": ["r²SCAN DFPT Γ-point phonons, permittivity and Born charges with their ground state (18 atoms, 36 k-points, further k-points of its own for the field's response): 63 s on 16 vCPUs (AMD EPYC)."]}}